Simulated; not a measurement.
{"formula": "Sc3Ru3SiSb2", "space_group": "P-62m", "property": "Mössbauer parameters", "of": {"nucleus": "121Sb"}, "method": {"name": "r²SCAN", "program": "dft", "known_error": "In our tests its isomer shifts missed 16 measured ones by 0.5 mm/s on average, and its quadrupole couplings missed 83 measured ones of various elements, three of them Sb's, by 10% in the median."}, "notes": ["The parameters are for atoms at rest. Velocities are for the γ ray of 37.13 keV. The coupling is eQVzz, for the ground level's tabulated quadrupole moment Q of −543 mb (Stone, IAEA, INDC(NDS)-0833, 2021).", "The isomer shift is against InSb, from the density at the nucleus by a straight line that is fitted to the measured shifts of 16 sites. In our tests that line put InSb itself at +0.47 mm/s, and not at zero. How well it ranks similar crystals hasn't been tested.", "Spin–orbit coupling is left out, which can move the gradients at and beside Sb. In our tests it moved some heavy elements' by next to nothing, and Bi's in Bi₂Se₃ by over half."], "structure": {"cell": {"a": 7.013, "c": 3.719}, "sites": [["Sc", "3f", 0.3844, 0, 0], ["Ru", "3g", 0.7679, 0, 0.5], ["Si", "1a", 0, 0, 0], ["Sb", "2d", "1/3", "2/3", 0.5]], "relaxed_in": "r²SCAN", "starting_structure": "a guess, made by putting other elements into another crystal's structure, and relaxing or resizing it with learned potentials"}, "values": {"sites": {"Sb": {"isomer_shift_mm_per_s": 2.32, "quadrupole_coupling_mm_per_s": 4.0, "Vzz_1e21_V_per_m2": -9.13, "asymmetry": 0, "Vzz_axis": "along c"}}}, "ground_state": {"method": "r²SCAN", "program": "dft", "energy_above_hull_meV_per_atom": 0, "magnetic_order": "none"}, "notes_on_the_results": {"notes": ["By Löwdin's projections, Sb's valence shell holds 1.48 s and 3.87 p electrons, of which the p orbital along the axis of Vzz holds 1.33 electrons, and the two across it 1.27 each on average. These counts move charge from anions to cations, so they compare only between sites with like neighbours, and to about 0.03 electron. In our tests an imbalance of under 0.2 electron followed the gradient poorly. In a few test crystals an s electron was worth about −19 mm/s of shift, and a p electron +1."]}, "run_times": {"this_property": ["r²SCAN single point with electric field gradients (9 atoms, 3,168 k-points): 19 s on 16 vCPUs (AMD EPYC).", "r²SCAN single point with electric field gradients (9 atoms, 1,377 k-points): 31 s on 4 vCPUs (AMD EPYC).", "r²SCAN single point (9 atoms, 637 k-points): 19 s on 4 vCPUs (AMD EPYC).", "Together these used 8.4 vCPU-minutes."]}}